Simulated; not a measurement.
{"formula": "SnTa2O6", "space_group": "C2/c", "property": "elastic stiffness", "method": {"name": "r²SCAN, from the stresses under strains of about 1% with the atoms relaxed, at 0 K", "program": "dft", "known_error": "In our tests of r²SCAN on semiconductors and insulators without moments, the bulk modulus was typically 6% from the measured one (167 crystals), and the shear modulus 4%, mostly too high (57)."}, "notes": ["The constants are the independent ones, in Voigt's notation, with x along a and y in the plane of a and b.", "The first three moduli are a polycrystal's, as Hill's means of Reuss's and Voigt's bounds, and they give the sound speeds and the Debye temperature. The hydrostatic bulk modulus is a single crystal's, in the limit of zero pressure. The minimum conductivity is Cahill's estimate of what vibrations alone would carry in the same solid fully disordered, at high temperature, and isn't the crystal's.", "An elastically stable crystal can still have unstable vibrations.", "The values leave out spin–orbit coupling.", "The remaining notes are on the crystal's structure and ground state.", "The gap in r²SCAN is typically 20 to 30% too narrow, by our tests."], "values": {"bulk_modulus_GPa": 125, "shear_modulus_GPa": 71.4, "young_modulus_GPa": 180, "poisson_ratio": 0.26, "elastically_stable": true, "elastic_constants_GPa": {"C11": 220, "C12": 86.4, "C13": 65.7, "C22": 219, "C23": 97.1, "C33": 223, "C44": 117, "C55": 60.2, "C66": 65.0, "C15": 28.6, "C25": 1.0, "C35": 29.5, "C46": 11.8}, "density_g_per_cm3": 8.2, "hydrostatic_bulk_modulus_GPa": 121, "bulk_modulus_bounds_GPa": [121, 129], "shear_modulus_bounds_GPa": [66.9, 75.9], "universal_anisotropy_index": 0.74, "bulk_over_shear_modulus": 1.75, "young_moduli_along_x_y_z_GPa": [172, 154, 165], "linear_compressibilities_along_x_y_z_per_TPa": [3.27, 1.92, 3.1], "longitudinal_sound_speed_km_per_s": 5.18, "transverse_sound_speed_km_per_s": 2.95, "mean_sound_speed_km_per_s": 3.28, "debye_temperature_K": 415, "minimum_lattice_thermal_conductivity_W_per_m_K": 1.1}, "structure": {"cell": {"a": 17.264, "b": 4.87, "c": 5.556, "beta": 91.38}, "sites": [["Sn", "4e", 0, 0.2289, 0.25], ["Ta", "8f", 0.1699, 0.2434, 0.6635], ["O", "8f", 0.073, 0.08, 0.5945], ["O", "8f", 0.1442, 0.4594, 0.9279], ["O", "8f", 0.2188, 0.062, 0.3515]], "relaxed_in": "r²SCAN", "starting_structure": "a calculated one from the Materials Project"}, "ground_state": {"method": "r²SCAN", "program": "dft", "energy_above_hull_meV_per_atom": 0, "magnetic_order": "none"}, "notes_on_the_results": {"notes": ["The remaining notes are on the crystal's structure and ground state.", "The crystal's relaxation began in space group Cc with 18 atoms in the primitive cell, and ended within 0.03 Å of the higher symmetry of space group C2/c."]}, "run_times": {"this_property": ["r²SCAN relaxation in a fixed cell for the elastic constants, 9 runs (18 atoms, 100 k-points): from 6 s (1 step) to 92 s (7 steps) on 16 vCPUs, summing to 7.7 min."]}}